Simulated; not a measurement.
{"formula": "K2Re3S6", "space_group": "C2/c", "property": "refractive index and optical absorption", "method": {"name": "r²SCAN by independent particles, moved to HSE06's gap, without excitons, local fields, phonons or spin–orbit coupling", "program": "dft", "known_error": "In our tests on 54 crystals with direct gaps over 1.2 eV, it missed the refractive index measured below the gap by 3% on average, while Abbe numbers were about a quarter too high, and absorption near the edge was often only half the measured."}, "notes": ["If p, d or f levels of Re form a band edge, spin–orbit coupling mixes them, which can brighten a weak or forbidden transition, though not one that parity forbids, and can shrink the spread between polarisations.", "The onsets share the error of HSE06's gap. In our tests on 150 semiconductors to which it gave 1 to 4 eV, HSE06 missed the measured gap by 0.3 eV on average, and was up to about 1 eV too narrow in ionic ones.", "Coordinates of k are in the reciprocal axes of the conventional cell.", "The remaining notes are on the crystal's structure and ground state.", "The gap in r²SCAN is typically 20 to 30% too narrow, by our tests."], "caution": "Some of these results are doubtful; see the notes after them.", "structure": {"cell": {"a": 16.571, "b": 9.787, "c": 11.909, "beta": 91.47}, "sites": [["K", "4e", 0, 0.1084, 0.25], ["K", "4e", 0, 0.7141, 0.25], ["K", "8f", 0.116, 0.2578, 0.0189], ["Re", "8f", 0.1565, 0.3474, 0.475], ["Re", "8f", 0.2074, 0.1751, 0.6287], ["Re", "8f", 0.2078, 0.1067, 0.4151], ["S", "8f", 0.0299, 0.4705, 0.4259], ["S", "8f", 0.0836, 0.1385, 0.5182], ["S", "8f", 0.1475, 0.083, 0.8021], ["S", "8f", 0.1637, 0.4046, 0.6705], ["S", "8f", 0.1642, 0.2787, 0.2815], ["S", "8f", 0.2426, 0.4598, 0.9348]], "relaxed_in": "r²SCAN", "starting_structure": "a measured one from the Crystallography Open Database"}, "values": {"refractive_index_at_long_wavelengths": 2.77, "electronic_permittivity": 7.68, "refractive_index_at_589_nm": 3.08, "refractive_index_at_589_nm_by_polarisation": {"at 6° from a": 3.0, "along b": 3.08, "nearly perpendicular to the ab plane": 3.16}, "birefringence_at_long_wavelengths": 0.081, "birefringence_at_589_nm": 0.158, "abbe_number": null, "onset_of_direct_absorption_at_1_per_μm_eV": 2.5, "onset_above_band_gap_eV": 0.22, "onset_of_direct_absorption_at_10_per_μm_eV": 2.81, "direct_absorption_at_589_nm_per_μm": 0, "efficiency_of_an_ideal_solar_cell_0.5_μm_thick_by_direct_absorption_percent": 12.7}, "ground_state": {"method": "r²SCAN", "program": "dft", "energy_above_hull_meV_per_atom": 0, "magnetic_order": "none"}, "notes_on_the_results": {"notes": ["Every transition is moved up by 0.59 eV, which makes the least direct gap 2.28 eV, as in HSE06. That is also its band gap.", "The transition across r²SCAN's least direct gap, at the zone-boundary point k = (1, 0, 0), is weak: its Kane energy 2|p|²/m is 0.22 eV, as a mean over polarisations. The first transition at that point whose mean Kane energy is 1 eV or more lies 1.06 eV higher.", "Some polarisation reaches 1 per μm at 2.33 eV, and at 2.65 eV all of them do, a spread of 0.32 eV. The first polarisation lies at 34° from c and the last along b, 90° apart.", "Up to 9 eV, the mean ε₂, smoothed by 0.1 eV, has peaks of 11 at 3.9 eV, 9.0 at 5.1 eV and 8.1 at 6.9 eV.", "The mean index rises by 0.3947 from 656 to 486 nm, for an Abbe number of 5.3, which doesn't count, since the crystal absorbs at or near those wavelengths.", "Sunlight (AM1.5G) offers 9.3 mA/cm² above the band gap of 2.28 eV, of which a film 500 nm thick on a mirror, with no reflection at its front, absorbs 7.0. With only the radiative loss of a perfect absorber with that gap, a film's efficiency would be 12.7%.", "Spin–orbit coupling, which is left out, narrows the least direct gap by 0.06 eV, and may move the onsets by as much."]}, "run_times": {"this_property": ["HSE06 single point with band energies (44 atoms, 9 k-points, bands at 5 k-points): 38 s on 32 vCPUs (AMD EPYC).", "r²SCAN single point with independent-particle optics (44 atoms, 18 k-points, 438 bands, k·p interpolation between the k-points): 99 s on 16 vCPUs (AMD EPYC).", "r²SCAN single point with independent-particle optics (44 atoms, 18 k-points, 1 k-point for the optics, 132 empty bands): 38 s on 16 vCPUs (AMD EPYC).", "Together these used 57 vCPU-minutes."]}}